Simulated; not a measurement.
{"formula": "TiVSe2I2", "space_group": "Imm2", "property": "effective masses", "method": {"name": "r²SCAN+rVV10 without spin–orbit coupling or phonons, as the bare bands' conductivity masses, averaged over each edge's carriers at 300 K", "program": "The DFT code and BoltzTraP2 26.3.1"}, "notes": ["A carrier's mass is the harmonic mean over directions.", "The distance to the next band is the least at one k-point, among the states within 0.1 eV of the edge.", "A density-of-states mass is that of one band with both spins which would hold as many carriers.", "Spin–orbit coupling on its heavy atoms can change the masses markedly.", "The moments are held in their order, which a real crystal may have lost at 300 K. Another order, even of nearly the same energy, can halve or double a heavy mass.", "Values are capped at 50 mₑ. A heavier mass is only rough, and the interpolation's noise can make it far too light.", "Coordinates of k are in the reciprocal axes of the conventional cell.", "The remaining notes are on the crystal's structure and ground state.", "Without a U, the gap in r²SCAN+rVV10 of a compound with moments on an open d shell can be several times too narrow.", "r²SCAN+rVV10 can choose the wrong magnetic order, or give one to a crystal that really has none."], "caution": "Some of these results are doubtful; see the notes after them.", "structure": {"cell": {"a": 7.6, "b": 7.67, "c": 10.869}, "sites": [["Ti", "4d", 0, 0.2062, 0], ["V", "4c", 0.2116, 0, 0.2152], ["Se", "4c", 0.2484, 0, 0.9803], ["Se", "4d", 0, 0.25, 0.2248], ["I", "4c", 0.2502, 0, 0.4758], ["I", "4d", 0, 0.2572, 0.7295]], "relaxed_in": "r²SCAN+rVV10", "starting_structure": "a calculated one, made by putting other elements into a structure from the Materials Project or the Crystallography Open Database and relaxing it with the learned potential PET-OMat"}, "values": {"electron_mass_mₑ": 8.2, "electron_masses_by_direction_mₑ": {"along a": 3.5, "along b": 17, "along c": 46}, "electron_density_of_states_mass_mₑ": 7.0, "effective_density_of_conduction_states_at_300_K_per_cm3": 4.7e+20, "conduction_bottom_at": "zone-boundary point k = (0, 0, 1)", "distance_to_the_next_conduction_band_of_its_spin_eV": 0.43, "distance_to_the_conduction_bottom_of_the_other_spin_eV": 0.34, "hole_mass_mₑ": 6.2, "hole_masses_by_direction_mₑ": {"along a": 3.0, "along b": 7.9, "along c": "over 50"}, "hole_density_of_states_mass_mₑ": 4.9, "effective_density_of_valence_states_at_300_K_per_cm3": 2.7e+20, "valence_top_at": "zone-boundary point k = (0.5, 0.5, 0)", "distance_to_the_next_valence_band_of_its_spin_eV": 0.22, "distance_to_the_valence_top_of_the_other_spin_eV": 0.78}, "ground_state": {"method": "r²SCAN+rVV10", "program": "dft", "energy_above_hull_meV_per_atom": 16, "magnetic_order": "ferromagnetic"}, "notes_on_the_results": {"notes": ["Holes, whose edge lies at the zone-boundary point k = (0.5, 0.5, 0): 2.97 mₑ along a, 7.88 along b and 53 along c, with a harmonic mean of 6.21. Their density-of-states mass, that of one band with both spins which would hold as many carriers as all their valleys do, is 4.86 mₑ. At the edge's own wavevector, the next band of its spin lies 0.38 eV lower. Among the states within 0.1 eV of the edge, that vertical distance falls to about 0.22 eV. The other spin's edge lies about 0.78 eV lower.", "The gap of these bands, 0.41 eV, is well under HSE06's, 1.39, but HSE06 can overstate the gaps of such compounds, so either may be the nearer.", "The real crystal may be a metal, without these band edges."], "on_the_method": {"known_error": "We have no test on magnets or on bands as narrow as its electrons' and holes', whose masses depend strongly on the functional, and whose real carriers often hop as small polarons."}}, "run_times": {"this_property": ["r²SCAN+rVV10 single point with band energies, 5 runs (12 atoms, 5×5×5 k-mesh, spin-polarised): from 22 s (bands at 5 k-points) to 2.5 min (bands at 320 k-points) on 16 vCPUs (Intel Xeon), summing to 6.7 min.", "BoltzTraP2, band interpolation and Boltzmann transport (12 atoms, 7 bands, 244 irreducible k-points): 4 s on 4 vCPUs (AMD EPYC).", "Together these used 1.8 vCPU-hours."]}}